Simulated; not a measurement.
{"formula": "CuCrHfS4", "space_group": "Imma", "property": "orbital make-up of the electronic states", "method": {"name": "r²SCAN, with Löwdin's projections of the states", "program": "our DFT code", "known_error": "In our tests on 61 crystals, our DFT code and VASP agreed within 0.05 eV on a centre and 1 point on a share nine times in ten, but another choice of orbitals often changes a share by 10 to 60% of itself, and typically moves a centre by 0.1 eV, or by 0.3 for an early metal's d and 0.7 for a metal's p."}, "notes": ["Our DFT code projects the states on free atoms' orbitals, made orthogonal by Löwdin's method, and our own script averages over energy, so counts and shares are approximate.", "A shell's centre is the mean energy of the middle 80% of its filled states, over all its element's atoms, and its marks are the means around their 10% and 90% points. Its count includes its share of the bonds, so a formally empty shell has one too.", "The shares of the highest filled and the lowest empty state are means over any states that are degenerate with them. Those within 0.3 eV can differ, since a flatter band nearby can outweigh that state.", "The rest of the states lies in shells that aren't named, such as most elements' outer s, or in no orbital, as between the atoms. Most metals' empty p shells aren't projected on, so their neighbours' counts and shares take in part of that weight.", "These states are calculated without spin–orbit coupling, which would split Hf 5d.", "The remaining notes are on the crystal's structure and ground state.", "r²SCAN can choose the wrong magnetic order, or give one to a crystal that really has none."], "caution": "The crystal's structure or ground state is in some doubt; see the notes after the results.", "values": {"filled_shells": {"Cu 3d": {"electrons_per_atom": 9.7, "centre_eV": -1.82, "lower_mark_eV": -3.9, "upper_mark_eV": -0.8}, "Cr 3d": {"electrons_per_atom": 4.7, "centre_eV": -2.59, "lower_mark_eV": -5.5, "upper_mark_eV": -1.1}, "Hf 5d": {"electrons_per_atom": 2.6, "centre_eV": null, "lower_mark_eV": null, "upper_mark_eV": -1.4}, "S 3p": {"electrons_per_atom": 4.7, "centre_eV": -3.63, "lower_mark_eV": -5.5, "upper_mark_eV": -1.3}}, "shares_within_0.3_eV_of_the_valence_band_top_percent": {"S 3p": 55, "Cu 3d": 35, "Cr 3d": 4, "Hf 5d": 3, "the rest": 3}, "shares_within_0.3_eV_of_the_conduction_band_bottom_percent": {"Hf 5d": 55, "Cr 3d": 14, "S 3p": 13, "Cu 3d": 4, "the rest": 14}, "shares_of_the_highest_filled_state_percent": {"S 3p": 63, "Cu 3d": 34, "the rest": 3}, "shares_of_the_lowest_empty_state_percent": {"Hf 5d": 60, "Cr 3d": 15, "S 3p": 7, "Cu 3d": 3, "the rest": 16}}, "structure": {"cell": {"a": 7.184, "b": 7.208, "c": 10.077}, "sites": [["Cu", "4e", 0, 0.25, 0.6302], ["Cr", "4c", 0.25, 0.25, 0.25], ["Hf", "4a", 0, 0, 0], ["S", "8h", 0, 0.0201, 0.2507], ["S", "8i", 0.2473, 0.25, 0.0075]], "relaxed_in": "r²SCAN", "starting_structure": "a calculated one from the Materials Project"}, "ground_state": {"method": "r²SCAN", "program": "our DFT code", "energy_above_hull_meV_per_atom": 0, "magnetic_order": "antiferromagnetic"}, "notes_on_the_results": {"notes": ["Part of Hf 5d lies far down, among the s bands, which pull its lower mark down to −12.6 eV, and can pull its centre too, which comes out at −4.68 eV, so neither is given as a value.", "Energies are from the valence-band top, and states are counted down to −12 eV, or −17 for Cr 3d, Hf 5d and S 3p. A shell may have gaps between its marks, so its centre is a mean and needn't be a level. Weight in a distant band can pull a mark far out, and the centre too.", "The remaining notes are on the crystal's structure and ground state.", "The crystal's relaxation began in space group Ima2 with 14 atoms in the primitive cell, and ended within 0.03 Å of the higher symmetry of space group Imma.", "Without a U, the gap in r²SCAN of a compound with moments on an open d shell can be several times too narrow."]}, "run_times": {"this_property": ["Our DFT code, r²SCAN single point with density of states (28 atoms, 48 k-points, 384-point k-mesh for the density of states, spin-polarised): 3.1 min on 16 vCPUs (AMD EPYC)."]}}